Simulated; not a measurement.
{"material": "amorphous Sr₀.₈La₀.₂O₀.₈N₀.₂ on monolayer MoS₂", "family": "amorphous insulators on monolayer channels", "design": {"channel": "MoS2", "host": "Sr", "guest": "La", "share": 0.2, "nitrogen": 0.2}, "what": "one periodic stack of partly crystallised Sr₀.₈La₀.₂O₀.₈N₀.₂ and monolayer MoS₂, with two interfaces", "formula": "La11Mo12Sr44H8N11O48S24", "method": "A stack is periodic, with one perfect trigonal prismatic sheet of 12 formula units between the two faces of a film of the insulator. The film was melted and quenched alone by the learned potential PET-MAD, with every mass set to 25 u, and four hydrogens on each face, which extra anions balance (two H₂O in an oxide). Restraints kept it within 21 Å, the anions apart, and each hydrogen on an anion near its face. That potential, with D3's dispersion, laid the sheet on the film and set the stack's height. Then r²SCAN+rVV10 relaxed its atoms for up to about eight steps at Γ, and r²SCAN at one other k-point lined up the sheet and the film's middle by the potentials at their atoms. The insulator's edges are medians over 6 cells of the glass alone, which PET-MAD quenched and r²SCAN relaxed. They are from PBE0 with 1/ε∞ of exact exchange, in one snapshot of PET-MAD's zero-point and 300 K vibrations. The sheet is cut from the 2H crystal, as r²SCAN+rVV10 relaxes that. Its edges are the free sheet's in HSE06, each moved as spin–orbit coupling moves r²SCAN's. The code is our DFT code, but for the crystal, the spin–orbit shifts and the glass's ε∞, which are VASP's.", "check_against_measurements": {"summary": "This method failed its check, against 20 barriers for holes by photoemission on MoS₂ and WS₂ of one or more layers. A change of insulator was 1.31 eV off (root mean square), where 0.5 was allowed and predicting no change gives 1.28. The values were 1.0 eV off, and the worst, one each of TiO₂ and ZnO, 2.5 eV. Three changes of channel on silica were 0.95 eV off, against 0.57. Six conduction edges by internal photoemission were from 0.4 eV too low to 1.4 eV too high. These figures are from before hydrogen was tethered to the anions in the melt. The channel's gap, which the barrier for electrons subtracts, is unchecked, as are the density, the permittivity and the bonds.", "properties": {}}, "caveats": ["The barriers rest on the dipoles of the film's faces, which the potential and the assumed amount of hydrogen set, and the standard errors leave that out. The potential feels no long-range field, and nothing keeps a film unpolarised. So a stack's barriers are for the film's middle, between faces whose own can differ by 2 eV. An insulator that is grown on a sheet may meet it quite differently, and its screening of the sheet's gap isn't included.", "A stack has a gap if r²SCAN gives it over 0.3 eV at its one k-point. The others are averaged in, and the mean is unsound if they are the majority.", "By our own rule, a cell is partly crystallised if its cations' strongest Bragg peak is over half a perfect crystal's. Glassy ones have 0.15 to 0.4 of it, and some lie between.", "The hybrid's gaps of these glasses can miss those of real films by about 2 eV either way. Silica's is 9.9 eV against a measured 8.9 (Afanas'ev and Stesmans, 2000).", "The quick quench leaves defects in some films, such as molecules of water, or silicon with under four anions."], "caution": "Some of these results are doubtful; see the notes after them.", "this_stack": {"electron_barrier_ev": null, "hole_barrier_ev": null, "r2scan_gap_at_one_k_point_ev": 0.044}, "mean_of_all_stacks": {"electron_barrier_ev": null, "hole_barrier_ev": null, "percent_with_a_gap": 0.0}, "partly_crystallised": true, "strongest_bragg_peak_of_the_cations": 0.875, "closest_pair_across_without_hydrogen": {"atoms": "S–Sr", "angstrom": 2.97}, "hydrogens_on_no_anion": 0, "oxygens_with_two_or_more_hydrogens": 0, "quench_ps": 15.6, "structure_from_learned_potential": {"lattice_angstrom": [[11.0, 0.0, 0.0], [-5.5, 9.526, 0.0], [0.0, 0.0, 28.432]], "sites_fractional": [["Mo", 0.1368, 0.6353, 0.0559], ["S", 0.8051, 0.3027, 0.0008], ["S", 0.8068, 0.3036, 0.1106], ["Mo", 0.306, 0.9714, 0.0563], ["S", 0.9723, 0.6364, 0.0006], ["S", 0.9717, 0.6366, 0.1107], ["Mo", 0.1385, 0.1353, 0.0549], ["S", 0.808, 0.8039, 0.0001], ["S", 0.8063, 0.804, 0.11], ["Mo", 0.3047, 0.4683, 0.0546], ["S", 0.9722, 0.1364, 1.0], ["S", 0.9723, 0.1364, 0.1093], ["Mo", 0.4736, 0.8032, 0.0559], ["S", 0.1366, 0.4691, 0.0008], ["S", 0.1377, 0.4681, 0.1096], ["Mo", 0.4738, 0.3044, 0.0543], ["S", 0.1399, 0.9684, 0.0009], ["S", 0.1389, 0.9708, 0.1107], ["Mo", 0.6432, 0.6368, 0.0547], ["S", 0.3058, 0.3027, 0.9996], ["S", 0.3063, 0.3029, 0.1092], ["Mo", 0.8067, 0.9695, 0.0548], ["S", 0.4751, 0.6374, 0.0007], ["S", 0.4747, 0.6324, 0.1078], ["Mo", 0.6396, 0.137, 0.0559], ["S", 0.3043, 0.8031, 0.0024], ["S", 0.3047, 0.8025, 0.1106], ["Mo", 0.8065, 0.4698, 0.0556], ["S", 0.4728, 0.1356, 0.0011], ["S", 0.4733, 0.1415, 0.1092], ["Mo", 0.9726, 0.8031, 0.0557], ["S", 0.6419, 0.4701, 0.9999], ["S", 0.6395, 0.4695, 0.1097], ["Mo", 0.9713, 0.3018, 0.055], ["S", 0.6379, 0.9691, 0.0014], ["S", 0.643, 0.9719, 0.11], ["Sr", 0.2003, 0.7566, 0.623], ["Sr", 0.6269, 0.2461, 0.8952], ["O", 0.8229, 0.0083, 0.3317], ["Sr", 0.8866, 0.5047, 0.4169], ["O", 0.7866, 0.2937, 0.2746], ["Sr", 0.5141, 0.0807, 0.5733], ["Sr", 0.1032, 0.5164, 0.8502], ["O", 0.0716, 0.5434, 0.3585], ["Sr", 0.8755, 0.8077, 0.4942], ["O", 0.6343, 0.9883, 0.6223], ["Sr", 0.535, 0.8003, 0.4955], ["O", 0.4021, 0.8732, 0.3114], ["O", 0.4031, 0.5228, 0.4825], ["O", 0.3795, 0.7504, 0.8155], ["O", 0.4475, 0.3129, 0.2724], ["O", 0.6442, 0.8088, 0.2531], ["O", 0.2173, 0.3711, 0.8476], ["Sr", 0.8009, 0.2811, 0.7734], ["Sr", 0.7127, 0.3952, 0.662], ["O", 0.8049, 0.2289, 0.6852], ["Sr", 0.6387, 0.02, 0.2742], ["Sr", 0.7907, 0.5696, 0.8423], ["O", 0.25, 0.8167, 0.712], ["La", 0.88, 0.5003, 0.543], ["O", 0.3111, 0.3433, 0.5807], ["O", 0.6619, 0.3395, 0.5781], ["La", 0.0376, 0.3923, 0.6711], ["Sr", 0.4804, 0.2843, 0.7853], ["Sr", 0.5064, 0.0103, 0.6936], ["Sr", 0.1501, 0.0123, 0.695], ["Sr", 0.9325, 0.5979, 0.2948], ["O", 0.1045, 0.2679, 0.4028], ["Sr", 0.5819, 0.5796, 0.283], ["Sr", 0.4487, 0.5634, 0.8517], ["Sr", 0.2186, 0.8326, 0.4966], ["La", 0.9364, 0.2543, 0.3425], ["O", 0.3418, 0.753, 0.554], ["N", 0.3011, 0.5365, 0.2167], ["O", 0.0345, 0.7359, 0.8136], ["O", 0.1134, 0.2318, 0.6852], ["O", 0.535, 0.3931, 0.862], ["O", 0.305, 0.631, 0.9071], ["N", 0.732, 0.5228, 0.4864], ["O", 0.6998, 0.7313, 0.8131], ["La", 0.8174, 0.0364, 0.5687], ["Sr", 0.9585, 0.918, 0.8088], ["La", 0.8295, 0.0164, 0.6937], ["Sr", 0.9902, 0.3485, 0.2198], ["O", 0.2748, 0.5691, 0.6502], ["O", 0.2195, 0.0981, 0.7742], ["O", 0.0145, 0.7497, 0.5527], ["O", 0.4208, 0.5616, 0.3599], ["Sr", 0.2306, 0.5269, 0.42], ["O", 0.0754, 0.4691, 0.7478], ["O", 0.5493, 0.1, 0.7709], ["O", 0.1356, 0.3382, 0.2942], ["La", 0.1753, 0.1003, 0.573], ["N", 0.7328, 0.561, 0.3563], ["O", 0.707, 0.8012, 0.5575], ["Sr", 0.2883, 0.2942, 0.3428], ["Sr", 0.6359, 0.9231, 0.8021], ["Sr", 0.259, 0.9018, 0.2512], ["Sr", 0.5694, 0.8561, 0.3719], ["O", 0.6786, 0.0747, 0.5087], ["N", 0.5811, 0.8224, 0.7134], ["N", 0.0121, 0.0845, 0.5153], ["N", 0.7247, 0.4692, 0.7485], ["Sr", 0.2512, 0.8968, 0.3717], ["La", 0.5871, 0.5531, 0.4192], ["Sr", 0.4246, 0.8813, 0.9025], ["Sr", 0.2661, 0.5956, 0.2997], ["N", 0.7521, 0.2398, 0.3986], ["Sr", 0.852, 0.7437, 0.6203], ["La", 0.5114, 0.3927, 0.5336], ["Sr", 0.6107, 0.2967, 0.2156], ["Sr", 0.2887, 0.926, 0.8022], ["O", 0.3924, 0.1706, 0.3887], ["O", 0.3878, 0.0607, 0.8744], ["O", 0.9977, 0.143, 0.2174], ["N", 0.6839, 0.0351, 0.8873], ["O", 0.6977, 0.7879, 0.4299], ["O", 0.0335, 0.4658, 0.4901], ["La", 0.337, 0.6616, 0.7387], ["O", 0.1198, 0.6422, 0.2389], ["O", 0.9549, 0.5488, 0.635], ["O", 0.4033, 0.4792, 0.748], ["O", 0.6159, 0.5671, 0.6494], ["O", 0.8787, 0.0825, 0.77], ["Sr", 0.9, 0.8511, 0.3709], ["Sr", 0.8977, 0.9336, 0.2556], ["N", 0.4118, 0.8775, 0.434], ["O", 0.0709, 0.8728, 0.4325], ["Sr", 0.1427, 0.2738, 0.7729], ["O", 0.8442, 0.3835, 0.8519], ["Sr", 0.2681, 0.1985, 0.8871], ["Sr", 0.2352, 0.4945, 0.5439], ["O", 0.9069, 0.8252, 0.7089], ["O", 0.9603, 0.996, 0.6223], ["La", 0.6593, 0.6432, 0.7346], ["O", 0.7582, 0.5646, 0.2308], ["O", 0.307, 0.0252, 0.6272], ["N", 0.376, 0.1455, 0.5119], ["O", 0.0284, 0.0111, 0.8857], ["Sr", 0.9113, 0.2077, 0.4635], ["Sr", 0.1965, 0.1326, 0.4496], ["O", 0.059, 0.8659, 0.3041], ["Sr", 0.6087, 0.2925, 0.337], ["Sr", 0.3603, 0.3985, 0.6636], ["Sr", 0.5241, 0.7361, 0.6229], ["Sr", 0.993, 0.6533, 0.7365], ["N", 0.4936, 0.0227, 0.2111], ["Sr", 0.2458, 0.2887, 0.224], ["Sr", 0.4898, 0.7826, 0.1937], ["La", 0.5415, 0.1221, 0.4486], ["H", 0.3158, 0.5284, 0.1814], ["H", 0.1808, 0.6179, 0.2202], ["H", 0.4811, 0.0307, 0.176], ["H", 0.7834, 0.6052, 0.1998], ["H", 0.7267, 0.0013, 0.9123], ["H", 0.9673, 0.9909, 0.9122], ["H", 0.7733, 0.1166, 0.8731], ["H", 0.2801, 0.5787, 0.9359]]}, "structure_after_r2scan": {"lattice_angstrom": [[11.0, 0.0, 0.0], [-5.5, 9.526, 0.0], [0.0, 0.0, 28.432]], "sites_fractional": [["Mo", 0.1148, 0.6117, 0.0545], ["S", 0.7884, 0.2854, 0.9977], ["S", 0.7887, 0.2856, 0.1099], ["Mo", 0.2925, 0.9559, 0.0547], ["S", 0.9542, 0.6174, 0.9986], ["S", 0.9524, 0.6167, 0.1094], ["Mo", 0.1211, 0.1169, 0.0534], ["S", 0.7924, 0.7866, 0.9961], ["S", 0.7892, 0.7865, 0.1096], ["Mo", 0.2764, 0.451, 0.053], ["S", 0.9554, 0.1185, 0.9982], ["S", 0.9536, 0.1159, 0.1073], ["Mo", 0.4549, 0.7833, 0.0535], ["S", 0.1142, 0.4505, 0.9979], ["S", 0.1156, 0.4484, 0.1099], ["Mo", 0.4602, 0.2845, 0.0525], ["S", 0.1222, 0.9496, 0.9994], ["S", 0.1204, 0.9503, 0.1086], ["Mo", 0.6363, 0.6205, 0.0523], ["S", 0.2893, 0.2869, 0.9992], ["S", 0.2901, 0.2867, 0.1069], ["Mo", 0.79, 0.9481, 0.0522], ["S", 0.4577, 0.6153, 0.9995], ["S", 0.459, 0.6123, 0.1047], ["Mo", 0.6214, 0.1249, 0.0533], ["S", 0.2841, 0.7837, 0.0014], ["S", 0.2872, 0.7831, 0.1089], ["Mo", 0.7882, 0.4497, 0.0536], ["S", 0.4547, 0.1173, 0.9976], ["S", 0.4564, 0.1233, 0.1088], ["Mo", 0.9498, 0.7819, 0.0537], ["S", 0.6249, 0.4495, 0.997], ["S", 0.6222, 0.4494, 0.1085], ["Mo", 0.9535, 0.2862, 0.0534], ["S", 0.6204, 0.9522, 0.9994], ["S", 0.6262, 0.9562, 0.1061], ["Sr", 0.205, 0.7638, 0.6228], ["Sr", 0.6134, 0.2577, 0.8957], ["O", 0.8358, 0.0102, 0.3306], ["Sr", 0.9063, 0.5141, 0.4174], ["O", 0.7985, 0.2901, 0.2759], ["Sr", 0.5374, 0.0892, 0.5746], ["Sr", 0.0891, 0.5288, 0.8494], ["O", 0.0843, 0.5399, 0.3587], ["Sr", 0.8927, 0.8133, 0.4948], ["O", 0.657, 0.9919, 0.6274], ["Sr", 0.5544, 0.8066, 0.4964], ["O", 0.4135, 0.868, 0.3123], ["O", 0.4193, 0.5309, 0.4835], ["O", 0.3738, 0.763, 0.8158], ["O", 0.4657, 0.3175, 0.273], ["O", 0.6643, 0.8106, 0.2506], ["O", 0.205, 0.3806, 0.8482], ["Sr", 0.7917, 0.2836, 0.7744], ["Sr", 0.701, 0.4028, 0.6618], ["O", 0.7922, 0.243, 0.6878], ["Sr", 0.6498, 0.0158, 0.2751], ["Sr", 0.7808, 0.5839, 0.8435], ["O", 0.2465, 0.8248, 0.7129], ["La", 0.8939, 0.5061, 0.5427], ["O", 0.3223, 0.3472, 0.5813], ["O", 0.6767, 0.3494, 0.5787], ["La", 0.0243, 0.4045, 0.6715], ["Sr", 0.4648, 0.2916, 0.7867], ["Sr", 0.5051, 0.0194, 0.6932], ["Sr", 0.1508, 0.0185, 0.694], ["Sr", 0.9478, 0.6008, 0.2958], ["O", 0.1195, 0.2698, 0.4033], ["Sr", 0.6034, 0.5847, 0.2847], ["Sr", 0.4368, 0.5723, 0.852], ["Sr", 0.2344, 0.8314, 0.4964], ["La", 0.9505, 0.2571, 0.3434], ["O", 0.3618, 0.7621, 0.5561], ["N", 0.3091, 0.539, 0.2151], ["O", 0.0283, 0.7417, 0.8145], ["O", 0.0951, 0.238, 0.6859], ["O", 0.5228, 0.4033, 0.8624], ["O", 0.2901, 0.6388, 0.9069], ["N", 0.7512, 0.5286, 0.4881], ["O", 0.6917, 0.7426, 0.814], ["La", 0.8395, 0.0418, 0.5701], ["Sr", 0.9525, 0.9258, 0.8069], ["La", 0.8378, 0.0299, 0.6929], ["Sr", 0.0068, 0.3515, 0.2208], ["O", 0.2676, 0.5746, 0.6498], ["O", 0.2081, 0.1052, 0.7742], ["O", 0.0333, 0.7554, 0.5544], ["O", 0.4351, 0.5624, 0.3601], ["Sr", 0.2448, 0.526, 0.421], ["O", 0.0657, 0.4786, 0.7493], ["O", 0.5396, 0.1123, 0.77], ["O", 0.1471, 0.3349, 0.2934], ["La", 0.1946, 0.1023, 0.573], ["N", 0.7501, 0.5669, 0.3568], ["O", 0.7227, 0.8073, 0.5589], ["Sr", 0.3038, 0.2976, 0.3427], ["Sr", 0.6315, 0.9309, 0.8042], ["Sr", 0.2717, 0.8982, 0.2518], ["Sr", 0.5838, 0.859, 0.374], ["O", 0.6986, 0.082, 0.511], ["N", 0.5806, 0.8172, 0.7143], ["N", 0.0269, 0.0867, 0.5161], ["N", 0.712, 0.4891, 0.7506], ["Sr", 0.27, 0.9054, 0.3724], ["La", 0.602, 0.5561, 0.4199], ["Sr", 0.4091, 0.8894, 0.903], ["Sr", 0.2796, 0.5962, 0.3008], ["N", 0.7667, 0.2428, 0.4001], ["Sr", 0.8565, 0.7443, 0.6208], ["La", 0.5256, 0.4004, 0.5354], ["Sr", 0.6268, 0.2954, 0.2166], ["Sr", 0.2825, 0.9355, 0.8018], ["O", 0.4071, 0.1746, 0.3895], ["O", 0.3761, 0.0717, 0.8739], ["O", 0.0219, 0.1487, 0.2116], ["N", 0.6699, 0.0464, 0.8889], ["O", 0.7138, 0.7911, 0.4303], ["O", 0.0537, 0.4753, 0.4894], ["La", 0.3219, 0.6634, 0.7405], ["O", 0.132, 0.64, 0.2398], ["O", 0.9494, 0.5701, 0.6431], ["O", 0.3924, 0.4845, 0.7491], ["O", 0.6097, 0.5714, 0.6496], ["O", 0.8678, 0.0933, 0.7701], ["Sr", 0.9143, 0.854, 0.3712], ["Sr", 0.9184, 0.9444, 0.2556], ["N", 0.4301, 0.8865, 0.4352], ["O", 0.0868, 0.8755, 0.4327], ["Sr", 0.1312, 0.2816, 0.7735], ["O", 0.829, 0.3935, 0.8512], ["Sr", 0.2523, 0.2057, 0.887], ["Sr", 0.2489, 0.5002, 0.5444], ["O", 0.9025, 0.8377, 0.7127], ["O", 0.9845, 0.9964, 0.623], ["La", 0.6485, 0.6529, 0.7348], ["O", 0.7707, 0.5579, 0.2318], ["O", 0.3356, 0.0408, 0.6318], ["N", 0.3929, 0.1478, 0.5128], ["O", 0.014, 0.0179, 0.8843], ["Sr", 0.9283, 0.2138, 0.4649], ["Sr", 0.2117, 0.1346, 0.4499], ["O", 0.0736, 0.8685, 0.3035], ["Sr", 0.6241, 0.2961, 0.3377], ["Sr", 0.348, 0.4047, 0.6641], ["Sr", 0.528, 0.7403, 0.6213], ["Sr", 0.9875, 0.6651, 0.7361], ["N", 0.5083, 0.0184, 0.2111], ["Sr", 0.2655, 0.2941, 0.2233], ["Sr", 0.5074, 0.7795, 0.1918], ["La", 0.5592, 0.1301, 0.4502], ["H", 0.323, 0.5282, 0.1799], ["H", 0.1959, 0.6182, 0.2211], ["H", 0.4804, 0.0237, 0.1771], ["H", 0.8036, 0.6073, 0.2024], ["H", 0.7074, 0.0039, 0.9128], ["H", 0.9485, 0.0067, 0.9086], ["H", 0.762, 0.1309, 0.8775], ["H", 0.2597, 0.5737, 0.9327]]}, "definitions": "The barrier for holes is the channel's valence edge less the insulator's, and that for electrons is the insulator's conduction edge less the channel's. By our own rule, the glass's valence edge passes over one filled level for every 20 anions, which in oxides usually puts it 0.2 to 0.7 eV under the highest, and with nitrogen can put it further. Its conduction edge passes over up to as many empty levels that are spread over fewer than ten atoms.", "notes_on_the_results": {"caveats": ["Half or more of this design's stacks partly crystallised, so its mean barriers aren't those of a wholly amorphous insulator."], "why_null": "Most of this design's stacks have no gap, so charge can cross their interfaces and pin the line-up. The mean barriers are left null, as are those of each stack with no gap."}, "run_times": ["r²SCAN and HSE06 on the channel in our DFT code, 2 runs (3 to 12 atoms): 8 to 30 s each on 16 vCPUs (AMD EPYC, Intel Xeon).", "melt, quench and vibrations of the glass with PET-MAD, 6 runs (100 atoms): 963 to 1,903 s each on 4 vCPUs (AMD EPYC, Intel Xeon).", "r²SCAN relaxation of the glass in our DFT code, 6 runs (100 atoms): 380 to 931 s each on 16 vCPUs (AMD EPYC, Intel Xeon).", "levels of the glass in our DFT code, once with HSE06 and twice with dielectric-dependent PBE0, 6 runs (100 atoms): 345 to 885 s each on 16 vCPUs (AMD EPYC, Intel Xeon).", "melt and quench of the film with PET-MAD, 16 runs (122 atoms): 843 to 2,478 s each on 4 vCPUs (AMD EPYC, Intel Xeon).", "relaxation of the sheet on the film with PET-MAD and D3, 16 runs (158 atoms): 174 to 564 s each on 4 vCPUs (AMD EPYC, Intel Xeon).", "r²SCAN+rVV10 relaxation of the stack in our DFT code, 16 runs (158 atoms): 90 to 187 s each on 16 vCPUs (AMD EPYC, Intel Xeon)."]}